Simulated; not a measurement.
{"formula": "LiYF4", "space_group": "I4_1/a", "property": "lattice thermal conductivity", "of": {"temperature_K": 300}, "method": {"name": "the phonons' Boltzmann equation with three-phonon, four-phonon and isotope scattering, and wave-like tunnelling between branches, on forces from r²SCAN", "program": "The DFT code, phono3py 4.13 and FourPhonon 1.3, with our own scripts for the force constants", "known_error": "In our test of r²SCAN near 300 K on 44 crystals that are bonded in three dimensions, it lay typically 13% above single crystals' measured values and 50% above polycrystals', and one in ten was off by a factor of 2."}, "notes": ["The conductivity is a mean over directions, for the perfect lattice as it is at 0 K, whether or not that survives to this temperature.", "The force constants were fitted to the forces in 118 randomly displaced supercells, with Born charges found by perturbation theory with r²SCAN.", "The strongest bonds set the cubic forces' share, which says little of a loosely held atom.", "The carriers' medians are weighted by the heat that each mode carries, and that of the free path needn't be the product of the other two. These medians follow whichever modes still carry the heat, so more scattering can raise them.", "Branches are counted from the lowest at each wavevector.", "The phonons' mesh has 810 wavevectors, and a listed mode's share of the heat is that of all its equivalent wavevectors together. The modes nearest Γ also stand for the longer waves that the mesh misses, so their shares, and those of the lowest frequencies, depend on the mesh.", "Tunnelling between branches is in the conductivity, and is left out of the shares of the heat and of the medians.", "Wavevectors q are in the reciprocal axes of the conventional cell.", "The remaining notes are on the crystal's structure and ground state.", "The gap of a halide in r²SCAN is typically 25 to 35% too narrow, by our tests."], "caution": "The crystal's structure or ground state is in some doubt; see the notes after the results.", "structure": {"origin_choice": 2, "cell": {"a": 5.158, "c": 10.73}, "sites": [["Li", "4a", 0, 0.25, 0.125], ["Y", "4b", 0, 0.25, 0.625], ["F", "16f", 0.1638, 0.0305, 0.794]], "relaxed_in": "r²SCAN", "starting_structure": "a calculated one from the Materials Project"}, "values": {"conductivity_W_per_m_K": 5.7, "conductivity_by_axis_W_per_m_K": {"a": 5.3, "b": 5.3, "c": 6.6}, "isotopically_pure_conductivity_W_per_m_K": 5.7, "conductivity_in_100_nm_grains_W_per_m_K": 4.0, "conductivity_by_axis_within_one_100_nm_grain_W_per_m_K": {"a": 3.6, "b": 3.6, "c": 4.8}, "frequency_below_which_heat_is_carried_in_100_nm_grains_cm-1": {"50%": 76, "90%": 268}, "percent_of_heat_by_the_lowest_three_branches_in_100_nm_grains": 66, "lattice_thermal_diffusivity_mm2_per_s": 2.0, "isochoric_heat_capacity_MJ_per_m3_K": 2.91, "heat_carriers": {"median_free_path_nm": 31, "median_speed_km_per_s": 2.8, "median_lifetime_ps": 9.2, "percent_of_heat_capacity_that_carries_half_the_heat": 0.8}, "frequency_below_which_heat_is_carried_cm-1": {"50%": 57, "90%": 188}, "percent_of_heat_by_frequency_cm-1": {"0 to 50": 41, "50 to 100": 32, "100 to 150": 12, "150 to 200": 7, "200 to 250": 2, "250 to 300": 2, "300 to 350": 2, "over 350": 4}, "percent_of_heat_by_branch": {"1": 29, "2": 22, "3": 25, "4": 3, "5": 4, "6": 2, "7 to 36": 15}, "modes_that_carry_the_most_heat": [{"branch": 1, "at": "q = (1/9, 0, 0)", "equivalent_wavevectors": 4, "frequency_cm-1": 17, "speed_km_per_s": 3.4, "lifetime_ps": 87, "percent_of_heat": 5.3}, {"branch": 3, "at": "q = (1/9, 0, 0)", "equivalent_wavevectors": 4, "frequency_cm-1": 40, "speed_km_per_s": 5.5, "lifetime_ps": 27, "percent_of_heat": 4.4}, {"branch": 3, "at": "q = (1/9, 0, 1/5)", "equivalent_wavevectors": 8, "frequency_cm-1": 56, "speed_km_per_s": 5.7, "lifetime_ps": 14, "percent_of_heat": 3.9}, {"branch": 2, "at": "q = (1/9, 0, 1/5)", "equivalent_wavevectors": 8, "frequency_cm-1": 31, "speed_km_per_s": 3.1, "lifetime_ps": 36, "percent_of_heat": 3.0}, {"branch": 2, "at": "q = (1/9, 0, 0)", "equivalent_wavevectors": 4, "frequency_cm-1": 23, "speed_km_per_s": 3.1, "lifetime_ps": 55, "percent_of_heat": 2.9}, {"branch": 3, "at": "q = (0, 0, 1/5)", "equivalent_wavevectors": 2, "frequency_cm-1": 40, "speed_km_per_s": 6.4, "lifetime_ps": 29, "percent_of_heat": 2.6}, {"branch": 1, "at": "q = (1/9, 0, 1/5)", "equivalent_wavevectors": 8, "frequency_cm-1": 25, "speed_km_per_s": 2.8, "lifetime_ps": 38, "percent_of_heat": 2.6}, {"branch": 1, "at": "q = (1/9, 1/9, 0)", "equivalent_wavevectors": 4, "frequency_cm-1": 28, "speed_km_per_s": 3.7, "lifetime_ps": 38, "percent_of_heat": 2.3}], "heat_capacity_weighted_anharmonic_linewidth_percent_of_frequency": 2.1, "cubic_forces_at_classical_thermal_displacements_percent_of_harmonic": 19, "four_phonon_percent_of_heat_carrying_phonons_scattering": 7, "tunnelling_percent_of_conductivity": 9}, "measured": ["Measured: thermal conductivity 6.3 W/(m K) (scheelite).", "Measured: thermal conductivity 7.2 W/(m K) (single crystal, in the basal plane).", "Measured: thermal conductivity 7.2 W/(m K) (along c, 300 K).", "Measured: thermal conductivity 6 W/(m K) (laser rod material).", "Measured: thermal conductivity 5.3 W/(m K) (in the basal plane, 300 K)."], "ground_state": {"method": "r²SCAN", "program": "dft", "energy_above_hull_meV_per_atom": 0, "magnetic_order": "none"}, "notes_on_the_results": {"notes": ["The conductivity would be 7% higher without four-phonon scattering, and unchanged in the relaxation-time approximation.", "Our own correction for the longest sound waves, which phono3py's mesh samples poorly, gives 13% of the conductivity.", "The grains' walls are taken to scatter every phonon. The conductivity in grains includes 0.49 W/(m K) of tunnelling, which was calculated again with the walls' scattering added to the modes' widths. The values by axis within one grain include tunnelling.", "Tunnelling isn't calculated again for the mean values without four-phonon scattering and with one isotope of each element, but is held at 0.49 W/(m K).", "By the fitted force constants, the lowest optical mode at Γ is 141 cm⁻¹, moving the atoms mostly perpendicular to c, with 89% of its kinetic energy on F; and the lowest mode of the waves that double the cell, at q = (1/2, 0, 1/2), is 65 cm⁻¹, moving the atoms mostly perpendicular to c, with 49% of its kinetic energy on Y and 48% on F. A mode can be low because its atoms are heavy, so these shares needn't show which atom is held most loosely.", "A separate calculation of its harmonic spectrum, by frozen waves, found no imaginary mode at its own wavevectors.", "The remaining notes are on the crystal's structure and ground state.", "The crystal's relaxation began in space group C2/c with 12 atoms in the primitive cell, and ended within 0.03 Å of the higher symmetry of space group I4_1/a.", "Learned potentials relaxed some other structures of this formula and put them higher, and DFT didn't calculate them, so one may still be lower."]}, "run_times": {"this_property": ["Drawing of randomly displaced supercells: 2 s on 4 vCPUs (AMD EPYC).", "r²SCAN single point, 24 runs (60 atoms): from 6 s to 12 s (both of those: 2×2×2 k-mesh) on 16 vCPUs (AMD EPYC), summing to 3.2 min.", "r²SCAN single point, 98 runs: from 9 s (36 atoms, 2×2×2 k-mesh) to 22 s (60 atoms, 6 k-points) on 4 vCPUs (AMD EPYC), summing to 23 min.", "r²SCAN DFPT permittivity and Born charges with their ground state (12 atoms, 75 k-points, further k-points of its own for the field's response): 8 s on 16 vCPUs (AMD EPYC).", "phono3py and FourPhonon, phonon Boltzmann transport with three-phonon scattering and randomly sampled four-phonon processes, after a fit of force constants to given forces (12 atoms, 810 three-phonon q-points): 3.8 min on 16 vCPUs (Intel Xeon).", "Together these used 3.5 vCPU-hours."]}}